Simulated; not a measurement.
{"material": "amorphous ZrO₂", "defect": "Pd in place of Zr", "method": "These results are calculated by density functional theory, in the hybrid HSE06 unless a key names another functional. The film is modelled by 6 periodic cells, with no surface, which were chosen from 12 for a low energy and a wide gap. First the learned potential PET-MAD-S 1.6 quenched them from the melt at about 70 K/ps, with springs to keep hot anions from pairing. r²SCAN then aged each by keeping whichever of over 100 local disturbances lowered it, and r²SCAN+rVV10 relaxed it to zero stress. Plain r²SCAN then relaxed its atoms once more. Each site is a random Zr atom of a cell. The film only relaxes about the defect, and isn't melted or annealed with it, so an impurity that was there during growth may be bonded otherwise. Our plane-wave PAW DFT code relaxed each charge at fixed volume and spin, first in r²SCAN (500 eV) from distorted starts and from the neighbouring charges' structures, and then in HSE06 (450 eV) from the best of those, at Γ. Spin–orbit coupling and zero-point motion are left out. Charged cells have Kumagai and Oba's correction, and vertical levels that of Gake et al., both in our own code, with the film's dielectric constants from perturbation theory in r²SCAN, at Γ in one to three of its cells.", "known_error": "In our tests, mostly on vacancies, H and main-group guests in oxides and nitrides, a site's thermodynamic level in HSE06 moved by 0.05 eV in VASP at the same structures (root mean square), by 0.2 in a cell four times as large, and by 0.2 with 60% more starts, which moved a mean of six sites by 0.1. Most hardly moved, and a few by 1 eV or more. Those starts moved HSE06's vertical levels by 0.4 eV, and formation energies in both HSE06 and r²SCAN by 0.2, apart from two sites in Si₃N₄. Where we compared them, HSE06's gaps of such cells lay from about 1.5 eV under measured ones (SiO₂ and AlN) to about 1 over (Nb₂O₅), so whether a level near an edge is in a real film's gap isn't settled.", "check_against_measurements": "In HSE06, eleven vertical levels in amorphous oxides were 0.9 eV from measured absorption, photoemission and detrapping energies (root mean square), which misses our bar of 0.6, though an absorption also has the attraction that these leave out. The error in a change was 1.2 eV, against 2.1 for predicting none. HSE06's thermodynamic levels in two silicate glasses failed against redox potentials in melts: under 80% of pairs were in order, and changes were worse than predicting none. A melt compensates each charge and these cells don't, and the errors follow the defect's charge, by about 1 eV for each unit.", "definitions": "A level is the Fermi level at which two relaxed charges are equal in energy, whatever barrier lies between them. A vertical level keeps the atoms of its first charge, and has no attraction between electron and hole. Each method's edges are its own highest filled and lowest empty levels of the same cell with nothing added. They can be tail states, and they and the film's own traps can lie on the miscoordinated atoms that a fast quench leaves. U is the level at which a charge gains an electron less that at which it loses one. It is given only at sites where every carrier is on or beside the defect, and the spin on the Pd changes in both steps with no bond between anions made or broken, so its mean needn't be the difference of the mean levels. A carrier counts as spread if under about half of it lies in a sphere of 15 atoms' volume. So small a cell can't hold a shallow, hydrogen-like state. A state with no unpaired electron is spin-restricted. Each method has its own state of each charge, which is the lowest that it found, except that one with a spread carrier has to be 0.7 eV lower to count, and one with a carrier trapped elsewhere 0.5 eV. Charges that weren't tried can be lower, as the film itself can trap further carriers. A bond is any contact within 0.45 Å of the covalent radii's sum that no third atom bridges at over 80°. Formation energies have the Fermi level at the method's own valence edge, and exchange atoms with fcc Pd and ω-Zr. They leave out what the glass itself gained, where undoing the defect shows a gain. If the Pd held all the change, its formal valence would be the charge plus 4. An atom's spin or share is that in its Voronoi cell.", "charges_tried": ["+1", "0", "−1", "−2", "−3", "−4"], "site": "5 of 6", "place_angstrom": [9.26, 9.5, 5.44], "bonds_of_the_Zr_that_was_there_in_r2scan": "O at 1.95, O at 2.06, O at 2.12, O at 2.13, O at 2.33, O at 2.36 Å", "the_host_cells_atoms_by_number_of_bonds_in_r2scan": {"O": {"2": 2, "3": 42, "4": 27, "5": 1}, "Zr": {"5": 1, "6": 13, "7": 16, "8": 6}}, "structure_before_relaxing_made_from_the_r2scan_host": {"lattice_angstrom": [[11.204, 0.225, 0.148], [0.222, 10.818, -0.21], [0.147, -0.21, 11.094]], "positions_angstrom": {"O1": [10.89, 10.2, 6.5], "O2": [0.36, 4.47, 8.98], "O3": [2.7, 1.7, 4.26], "O4": [1.97, 10.28, 7.81], "O5": [10.08, 2.82, 10.54], "O6": [5.48, 2.83, 4.78], "O7": [5.04, 0.45, 3.21], "O8": [6.17, 8.89, 4.09], "O9": [1.92, 9.09, 10.5], "O10": [4.14, 3.15, 9.76], "O11": [0.84, 1.11, 2.37], "O12": [7.77, 1.85, 2.73], "O13": [2.63, 1.55, 0.39], "O14": [1.19, 3.8, 0.32], "O15": [4.67, 7.08, 9.78], "O16": [3.24, 2.9, 6.46], "O17": [1.28, 7.68, 4.29], "O18": [2.52, 5.21, 7.84], "O19": [7.47, 0.06, 6.06], "O20": [2.7, 5.44, 1.47], "O21": [10.28, 1.81, 4.56], "O22": [6.87, 7.38, 0.7], "O23": [0.3, 4.13, 6.04], "O24": [10.19, 2.56, 7.76], "O25": [10.8, 9.93, 1.43], "O26": [4.38, 7.54, 1.71], "O27": [7.12, 6.85, 3.22], "O28": [11.03, 7.25, 10.78], "O29": [4.79, 0.23, 5.97], "O30": [9.69, 4.94, 4.52], "O31": [9.7, 10.87, 9.05], "O32": [9.7, 5.46, 0.85], "O33": [10.07, 2.91, 2.05], "O34": [9.14, 7.84, 1.9], "O35": [2.51, 10.11, 5.38], "O36": [2.15, 5.13, 4.26], "O37": [9.0, 8.88, 10.55], "O38": [9.23, 0.97, 0.76], "O39": [6.36, 2.26, 7.9], "O40": [8.51, 8.19, 6.68], "O41": [6.8, 10.05, 9.03], "O42": [8.43, 10.26, 3.4], "O43": [9.81, 7.74, 4.38], "O44": [4.18, 0.34, 8.48], "O45": [7.2, 5.64, 5.64], "O46": [0.42, 6.78, 6.59], "O47": [3.89, 7.79, 4.62], "O48": [4.35, 9.53, 10.66], "O49": [1.83, 1.82, 8.64], "O50": [10.95, 10.18, 3.94], "O51": [1.6, 7.66, 1.62], "O52": [2.91, 10.03, 2.82], "O53": [8.48, 4.42, 7.31], "O54": [7.82, 2.66, 5.45], "O55": [4.72, 5.53, 3.45], "O56": [4.66, 5.13, 5.95], "O57": [5.74, 7.42, 6.9], "O58": [7.32, 7.23, 9.29], "O59": [0.99, 1.46, 6.32], "O60": [2.79, 7.69, 7.61], "O61": [0.53, 0.34, 10.2], "O62": [7.14, 1.96, 10.75], "O63": [0.31, 8.46, 8.47], "O64": [6.81, 9.99, 0.74], "O65": [9.6, 6.25, 8.82], "O66": [7.54, 4.67, 2.09], "O67": [2.15, 6.25, 10.26], "O68": [5.98, 4.94, 8.21], "O69": [3.77, 3.03, 2.38], "O70": [11.19, 6.23, 2.79], "O71": [7.97, 4.44, 10.28], "O72": [5.27, 4.54, 0.44], "Zr73": [6.42, 3.89, 6.37], "Zr74": [3.07, 7.94, 0.08], "Zr75": [6.74, 1.24, 4.27], "Zr76": [5.82, 5.89, 1.76], "Zr77": [6.13, 8.51, 10.31], "Zr78": [9.62, 4.12, 9.04], "Zr79": [8.42, 3.24, 0.89], "Zr80": [3.2, 1.03, 2.34], "Zr81": [0.26, 2.06, 0.53], "Zr82": [7.96, 0.06, 10.62], "Zr83": [11.11, 0.8, 8.26], "Zr84": [11.08, 8.49, 2.81], "Zr85": [0.84, 6.49, 8.65], "Zr86": [8.92, 6.85, 10.73], "Zr87": [10.99, 9.47, 10.43], "Zr88": [6.07, 3.49, 9.68], "Zr89": [9.68, 0.8, 2.75], "Zr90": [4.27, 6.28, 7.85], "Zr91": [3.67, 3.69, 4.51], "Zr92": [6.09, 0.3, 7.6], "Zr93": [0.67, 5.75, 0.69], "Zr94": [7.34, 8.83, 2.36], "Zr95": [0.93, 0.61, 4.47], "Zr96": [1.55, 3.49, 7.53], "Zr97": [7.84, 6.55, 7.5], "Zr98": [3.29, 3.73, 0.51], "Zr99": [2.96, 0.88, 6.88], "Zr100": [2.69, -0.08, 9.9], "Zr101": [9.7, 3.31, 5.79], "Zr102": [1.42, 8.63, 6.53], "Zr103": [9.01, 5.92, 2.86], "Zr104": [5.75, 6.85, 4.9], "Zr105": [2.85, 6.77, 3.14], "Zr106": [4.32, 9.78, 4.24], "Zr107": [0.25, 5.83, 4.84], "Pd108": [9.26, 9.5, 5.44]}}, "gap_in_hse06_ev": 5.26, "gap_in_r2scan_ev": 4.09, "levels": [{"charges": "+1/0", "above_valence_edge_in_hse06_ev": 1.55, "below_conduction_edge_in_hse06_ev": 3.71, "above_valence_edge_in_r2scan_ev": 0.34}, {"charges": "0/−1", "above_valence_edge_in_hse06_ev": 1.11, "below_conduction_edge_in_hse06_ev": 4.15, "above_valence_edge_in_r2scan_ev": 0.48, "notes_on_hse06": ["Here the spin changes on the atoms beside the Pd, and hardly on the Pd itself."]}, {"charges": "−1/−2", "above_valence_edge_in_hse06_ev": 1.76, "below_conduction_edge_in_hse06_ev": 3.5, "above_valence_edge_in_r2scan_ev": 1.21}, {"charges": "−2/−3", "above_valence_edge_in_hse06_ev": 3.83, "below_conduction_edge_in_hse06_ev": 1.43, "above_valence_edge_in_r2scan_ev": 3.15}, {"charges": "−3/−4", "above_valence_edge_in_hse06_ev": 4.43, "below_conduction_edge_in_hse06_ev": 0.83, "above_valence_edge_in_r2scan_ev": 3.38}, {"charges": "+1/−1", "above_valence_edge_in_hse06_ev": 1.33, "below_conduction_edge_in_hse06_ev": 3.93, "above_valence_edge_in_r2scan_ev": 0.41}], "vertical_levels": [{"from_charge": "+1", "to_charge": "0", "above_valence_edge_in_hse06_ev": 3.01, "below_conduction_edge_in_hse06_ev": 2.25}, {"from_charge": "0", "to_charge": "−1", "above_valence_edge_in_hse06_ev": 2.31, "below_conduction_edge_in_hse06_ev": 2.95}, {"from_charge": "−1", "to_charge": "0", "above_valence_edge_in_hse06_ev": 0.14, "below_conduction_edge_in_hse06_ev": 5.12}, {"from_charge": "−1", "to_charge": "−2", "above_valence_edge_in_hse06_ev": 2.81, "below_conduction_edge_in_hse06_ev": 2.45}, {"from_charge": "−2", "to_charge": "−1", "above_valence_edge_in_hse06_ev": 0.92, "below_conduction_edge_in_hse06_ev": 4.34}, {"from_charge": "−2", "to_charge": "−3", "above_valence_edge_in_hse06_ev": 5.09, "below_conduction_edge_in_hse06_ev": 0.17}, {"from_charge": "−3", "to_charge": "−2", "above_valence_edge_in_hse06_ev": 2.56, "below_conduction_edge_in_hse06_ev": 2.7}, {"from_charge": "−4", "to_charge": "−3", "above_valence_edge_in_hse06_ev": 3.26, "below_conduction_edge_in_hse06_ev": 1.99}], "u_by_charge_in_hse06_ev": {"−2": 2.07, "−3": 0.6}, "states_in_hse06": [{"charge": "+1", "unpaired_electrons": 1, "carriers": "on or beside the defect", "lowest_of_the_charges_tried_at_fermi_levels": "below 1.33 eV", "formation_energy_in_r2scan_ev": 11.43, "correction_included_in_hse06_ev": 0.05, "bonds_of_the_added_Pd": "O at 1.99, O at 1.99, O at 2.03, O at 2.06 Å", "new_bonds_between_anions": ["O19–O40 at 1.29 Å"], "atoms_with_most_spin": [{"atom": "O40", "spin": 0.47, "from_the_added_atom_angstrom": 2.0, "bonds": "O at 1.29, Pd at 1.99, Zr at 2.77 Å"}, {"atom": "O19", "spin": 0.45, "from_the_added_atom_angstrom": 2.6, "bonds": "O at 1.29, Zr at 2.23 Å"}], "other_minima": [{"uncorrected_energy_over_this_in_hse06_ev": 0.11, "unpaired_electrons": 1}, {"uncorrected_energy_over_this_in_hse06_ev": 0.63, "unpaired_electrons": 3, "carriers": "some trapped elsewhere in the film"}, {"uncorrected_energy_over_this_in_hse06_ev": 0.9, "unpaired_electrons": 3}, {"uncorrected_energy_over_this_in_hse06_ev": 0.94, "unpaired_electrons": 1}], "unpaired_electrons_tried_in_either_method": [1, 3, 5], "starts": {"HSE06": 7, "r²SCAN": 22}, "largest_force_ev_per_angstrom": 0.027, "relaxed_positions_of_atoms_that_moved_over_0.15_angstrom": {"O1": [11.12, 10.51, 6.44], "O6": [5.49, 2.98, 4.65], "O12": [7.72, 2.12, 2.5], "O19": [7.5, -1.0, 6.87], "O40": [8.46, 8.76, 6.68], "O41": [6.73, 10.11, 9.2], "O42": [8.27, 10.56, 3.27], "O43": [9.82, 7.47, 4.38], "O53": [8.37, 4.3, 7.32], "O54": [7.74, 2.4, 5.49], "O65": [9.42, 6.22, 8.75], "Zr75": [6.69, 1.44, 3.91], "Zr80": [3.06, 1.01, 2.4], "Zr92": [5.95, 0.32, 7.78], "Zr95": [0.86, 0.61, 4.62], "Zr97": [7.6, 6.31, 7.64], "Pd108": [9.9, 9.26, 5.4]}}, {"charge": "0", "unpaired_electrons": 2, "carriers": "on or beside the defect", "formation_energy_in_r2scan_ev": 11.76, "bonds_of_the_added_Pd": "O at 1.88, O at 1.90, O at 1.98, O at 2.09 Å", "atoms_with_most_spin": [{"atom": "O40", "spin": 0.68, "from_the_added_atom_angstrom": 1.9, "bonds": "Pd at 1.88, Zr at 2.12 Å"}, {"atom": "O43", "spin": 0.59, "from_the_added_atom_angstrom": 1.9, "bonds": "Pd at 1.90, Zr at 2.25, Zr at 2.60, Zr at 2.84 Å"}, {"atom": "Pd108", "spin": 0.55}], "other_minima": [{"uncorrected_energy_over_this_in_hse06_ev": 0.32, "unpaired_electrons": 0}, {"uncorrected_energy_over_this_in_hse06_ev": 0.33, "unpaired_electrons": 2}, {"uncorrected_energy_over_this_in_hse06_ev": 1.15, "unpaired_electrons": 4}], "unpaired_electrons_tried_in_either_method": [0, 2, 4], "starts": {"HSE06": 4, "r²SCAN": 31}, "largest_force_ev_per_angstrom": 0.03, "relaxed_positions_of_atoms_that_moved_over_0.15_angstrom": {"O1": [11.19, 10.42, 6.41], "O8": [6.11, 8.83, 3.97], "O19": [7.33, 0.0, 6.01], "O34": [9.18, 7.84, 2.07], "O40": [8.37, 8.27, 6.73], "O43": [9.8, 7.92, 4.54], "O50": [11.04, 10.27, 3.8], "Zr95": [0.83, 0.61, 4.65], "Zr97": [7.72, 6.43, 7.57], "Pd108": [8.69, 9.31, 5.2]}}, {"charge": "−1", "unpaired_electrons": 1, "carriers": "on or beside the defect", "lowest_of_the_charges_tried_at_fermi_levels": "above 1.33 eV and below 1.76 eV", "formation_energy_in_r2scan_ev": 12.24, "correction_included_in_hse06_ev": 0.11, "bonds_of_the_added_Pd": "O at 1.85, O at 2.05, O at 2.07, O at 2.09 Å", "atoms_with_most_spin": [{"atom": "Pd108", "spin": 0.49}, {"atom": "O40", "spin": 0.45, "from_the_added_atom_angstrom": 1.8, "bonds": "Pd at 1.85, Zr at 2.03 Å"}], "other_minima": [{"uncorrected_energy_over_this_in_hse06_ev": 0.19, "unpaired_electrons": 1}, {"uncorrected_energy_over_this_in_hse06_ev": 1.01, "unpaired_electrons": 3}], "unpaired_electrons_tried_in_either_method": [1, 3], "starts": {"HSE06": 3, "r²SCAN": 18}, "largest_force_ev_per_angstrom": 0.023, "relaxed_positions_of_atoms_that_moved_over_0.15_angstrom": {"O1": [11.21, 10.43, 6.42], "O19": [7.36, -0.03, 6.01], "O59": [1.05, 1.58, 6.41], "Zr80": [3.07, 1.04, 2.42], "Zr95": [0.82, 0.58, 4.66], "Pd108": [8.74, 9.2, 5.14]}}, {"charge": "−2", "unpaired_electrons": 0, "carriers": "on or beside the defect", "lowest_of_the_charges_tried_at_fermi_levels": "above 1.76 eV and below 3.83 eV", "formation_energy_in_r2scan_ev": 13.46, "correction_included_in_hse06_ev": 0.4, "bonds_of_the_added_Pd": "O at 1.93, O at 2.08, O at 2.10, O at 2.12 Å", "other_minima": [{"uncorrected_energy_over_this_in_hse06_ev": 0.86, "unpaired_electrons": 2}], "unpaired_electrons_tried_in_either_method": [0, 2], "starts": {"HSE06": 2, "r²SCAN": 16}, "largest_force_ev_per_angstrom": 0.01, "relaxed_positions_of_atoms_that_moved_over_0.15_angstrom": {"O1": [11.22, 10.44, 6.42], "O8": [6.06, 8.84, 3.94], "O10": [4.16, 3.04, 9.86], "O19": [7.3, -0.05, 5.97], "O43": [9.79, 7.58, 4.31], "O50": [11.06, 10.23, 3.81], "O59": [1.04, 1.58, 6.42], "Zr80": [3.06, 1.04, 2.43], "Zr95": [0.82, 0.59, 4.67], "Pd108": [8.65, 9.14, 5.07]}}, {"charge": "−3", "unpaired_electrons": 1, "carriers": "on or beside the defect", "lowest_of_the_charges_tried_at_fermi_levels": "above 3.83 eV and below 4.43 eV", "formation_energy_in_r2scan_ev": 16.61, "correction_included_in_hse06_ev": 0.83, "bonds_of_the_added_Pd": "O at 2.04, O at 2.26, O at 2.28, O at 2.35 Å", "atoms_with_most_spin": [{"atom": "Pd108", "spin": 0.78}], "other_minima": [{"uncorrected_energy_over_this_in_hse06_ev": 0.13, "unpaired_electrons": 1}], "unpaired_electrons_tried_in_either_method": [1, 3], "starts": {"HSE06": 2, "r²SCAN": 14}, "largest_force_ev_per_angstrom": 0.019, "relaxed_positions_of_atoms_that_moved_over_0.15_angstrom": {"O1": [11.19, 10.44, 6.42], "O8": [6.05, 8.84, 3.94], "O19": [7.21, 0.21, 5.94], "O29": [4.66, 0.13, 6.06], "O40": [8.6, 7.98, 6.72], "O42": [8.34, 10.4, 3.19], "O43": [9.89, 7.4, 4.26], "O50": [11.03, 10.21, 3.81], "O59": [1.02, 1.58, 6.41], "O70": [11.28, 6.13, 2.72], "Zr80": [3.04, 1.04, 2.44], "Zr95": [0.78, 0.57, 4.67], "Pd108": [8.68, 9.16, 5.05]}}, {"charge": "−4", "unpaired_electrons": 0, "carriers": "on or beside the defect", "lowest_of_the_charges_tried_at_fermi_levels": "above 4.43 eV", "formation_energy_in_r2scan_ev": 19.99, "correction_included_in_hse06_ev": 1.19, "bonds_of_the_added_Pd": "O at 2.02, O at 2.10 Å", "other_minima": [{"uncorrected_energy_over_this_in_hse06_ev": 0.54, "unpaired_electrons": 2, "carriers": "some trapped elsewhere in the film"}], "unpaired_electrons_tried_in_either_method": [0, 2], "starts": {"HSE06": 2, "r²SCAN": 15}, "largest_force_ev_per_angstrom": 0.015, "relaxed_positions_of_atoms_that_moved_over_0.15_angstrom": {"O1": [11.02, 10.38, 6.54], "O7": [4.95, 0.6, 3.24], "O8": [6.13, 9.07, 3.87], "O12": [7.78, 2.02, 2.67], "O19": [7.18, 0.43, 5.9], "O29": [4.62, 0.12, 6.03], "O30": [9.71, 4.81, 4.44], "O40": [7.53, 8.22, 6.15], "O42": [8.32, 10.4, 3.07], "O43": [9.9, 7.34, 4.27], "O45": [7.14, 5.78, 5.82], "O46": [0.24, 6.71, 6.58], "O47": [4.03, 7.82, 4.45], "O52": [2.97, 9.99, 2.69], "O53": [8.56, 4.54, 7.32], "O54": [7.76, 2.92, 5.35], "O57": [5.14, 7.67, 6.89], "O58": [7.42, 7.25, 9.01], "O60": [2.5, 7.6, 7.66], "O64": [6.75, 9.95, 0.59], "O65": [9.74, 6.29, 8.87], "O68": [5.78, 4.88, 8.27], "O70": [11.29, 6.11, 2.72], "Zr75": [6.7, 1.37, 4.19], "Zr77": [6.17, 8.44, 10.12], "Zr80": [3.05, 1.08, 2.4], "Zr95": [0.8, 0.6, 4.58], "Zr97": [8.31, 6.79, 7.3], "Zr102": [1.18, 8.64, 6.51], "Zr104": [6.01, 7.32, 5.12], "Pd108": [9.24, 9.27, 6.37]}}]}